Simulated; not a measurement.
{"formula": "PdGeTeS2", "space_group": "C2/m", "property": "spin–orbit splittings at the band edges", "method": {"name": "r²SCAN with spin–orbit coupling", "program": "dft", "known_error": "In our tests on 11 semiconductors with no atom heavier than tellurium, r²SCAN's split-off energies were typically 5% under the measured ones (in Carrier and Wei, arXiv:cond-mat/0403409), while its gaps are usually too narrow, and its spin splittings have had only one test against measurement (Sakano et al., arXiv:1205.3005)."}, "notes": ["The bands, and so the gap, were made self-consistent with spin–orbit coupling, with no atom moved.", "The crystal has an inversion, which with time reversal keeps every level twofold, so no band's spins are split.", "Coordinates of k are in the reciprocal axes of the conventional cell.", "The remaining notes are on the crystal's structure and ground state.", "Without spin–orbit coupling, a narrow gap in r²SCAN+rVV10 of a compound of Sb, Te, Hg or Tl can be too wide as well as too narrow."], "structure": {"cell": {"a": 14.721, "b": 3.57, "c": 9.661, "beta": 107.32}, "sites": [["Pd", "4i", 0.1213, 0, 0.4937], ["Ge", "4i", 0.412, 0, 0.1873], ["Te", "4i", 0.4032, 0, 0.7055], ["S", "4i", 0.131, 0, 0.9622], ["S", "4i", 0.3252, 0, 0.3391]], "relaxed_in": "r²SCAN+rVV10", "starting_structure": "a calculated one from the Open Quantum Materials Database"}, "values": {"r²SCAN_gap_without_the_coupling_eV": 1.14, "r²SCAN_gap_with_the_coupling_eV": 1.09, "valence_top_at": "zone-boundary point k = (0, 0, 0.5)", "conduction_bottom_at": "near k = (0.02, 0.23, −0.5)", "valence_spin_splitting_meV": 0, "valence_spin_splitting_coefficient_α_eV_Å": 0, "conduction_spin_splitting_meV": 0, "conduction_spin_splitting_coefficient_α_eV_Å": 0}, "ground_state": {"method": "r²SCAN+rVV10", "program": "dft", "energy_above_hull_meV_per_atom": 79, "magnetic_order": "none"}, "notes_on_the_results": {"notes": ["Without the coupling, neither edge is a threefold level that lies clear of the other bands, so no split-off energy is given."]}, "run_times": {"this_property": ["r²SCAN single point, 2 runs (10 atoms): 5 s (60 k-points) and 12 s (180 k-points) on 4 vCPUs (AMD EPYC).", "r²SCAN single point with band energies (10 atoms, 60 k-points, bands at 88 k-points): 10 s on 16 vCPUs (AMD EPYC).", "r²SCAN single point with band energies, 2 runs (10 atoms, 60 k-points): 12 s (bands at 55 k-points) and 12 s (bands at 15 k-points) on 4 vCPUs (AMD EPYC).", "r²SCAN+SOC single point with band energies (10 atoms, 60 k-points, with a search for the band edges over many further k-points): 16 s on 16 vCPUs (AMD EPYC).", "Together these used 9.7 vCPU-minutes."]}}